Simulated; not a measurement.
{"formula": "LaNiCuAl", "space_group": "R3m", "property": "surface energy and work function", "of": {"face": "(0 0 0 1)", "terminations": ["Cu, with Al at 0.54 Å beneath it as cut", "La, with Ni at 2.11 Å beneath it as cut"]}, "method": {"name": "r²SCAN on a slab", "program": "dft", "known_error": "In our r²SCAN tests, work functions were 0.2 eV too low on average and up to 0.7 (37 faces of 16 crystals), and five elements' mean surface energies within 21% of measurement; compounds' are untested."}, "notes": ["The slab has no spin, so any moment that Ni would take up at the face is left out.", "The surface stress is rough: in our test on one face of a metal, it went from 0.8 to 1.9 N/m with the mesh and the thickness.", "The cut breaks 19.2 La–Al (3.55 Å), 19.2 La–Cu (3.18 Å) and 6.4 La–Ni (2.81 Å) bonds per nm², for the two new faces together.", "The slab's two sides differ, so its energy and stress are their means, and any pair of numbers is in the order of the terminations.", "The slab is bare and stoichiometric. A learned potential (PET-OMat) chose its cut and starting positions, from which r²SCAN relaxed it, with its middle held. A reconstruction may have been missed, and no other thickness was tried."], "values": {"mean_surface_energy_J_per_m2": 1.15, "work_function_eV": [4.43, 2.85], "mean_tensile_surface_stress_averaged_over_directions_N_per_m": 1.0, "outer_atoms_move_out_from_slab_middle_A": [{"Cu": -0.11}, {"La": -0.22}]}, "structure": {"cell": {"a": 4.244, "c": 14.762}, "sites": [["La", "3a", 0, 0, 0], ["Ni", "3a", 0, 0, 0.1902], ["Cu", "3a", 0, 0, 0.8037], ["Al", "3a", 0, 0, 0.5073]], "relaxed_in": "r²SCAN", "starting_structure": "a calculated one from the Alexandria database", "slab": {"atoms": 12, "thickness_A": 14.8, "surface_cell": {"a": 4.24, "b": 4.24, "gamma": 120.0}}}, "ground_state": {"method": "r²SCAN", "program": "dft", "energy_above_hull_meV_per_atom": 23, "magnetic_order": "none"}, "notes_on_the_results": {"notes": ["Another cut of this face gives 1.08 J/m², as the mean of its two sides."]}, "run_times": {"this_property": ["The learned potential PET-OMat, first guess at the structure, which DFT may not use (4 atoms): 12 s on 4 vCPUs (AMD EPYC).", "The learned potential PET-OMat, screening and relaxations of candidate slabs, 3 runs (at most 112 atoms): from 37 s (1 face) to 2.8 min (13 faces) on 16 vCPUs, summing to 4.0 min.", "r²SCAN relaxation in a fixed cell, 5 runs (cell with vacuum): from 21 s (12 atoms, 81 k-points, 5 steps) to 2.3 min (32 atoms, 36 k-points, 5 steps) on 16 vCPUs, summing to 4.7 min.", "r²SCAN single point, 5 runs: from 70 s (12 atoms, 169 k-points, cell with vacuum) to 3.5 min (4 atoms, 3,211 k-points) on 4 vCPUs, summing to 10 min.", "r²SCAN single point, 4 runs: from 48 s (8 atoms, 1,482 k-points) to 3.3 min (32 atoms, 78 k-points, cell with vacuum) on 16 vCPUs, summing to 6.2 min.", "Together these used 4.6 vCPU-hours.", "These runs were for 5 cuts of its faces together."]}}